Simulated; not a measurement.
{"formula": "ScZrPt2", "space_group": "Cmcm", "property": "optical response and colour of a metal", "method": {"name": "r²SCAN", "program": "dft", "known_error": "In our tests on 21 metals, its reflectance near 633 nm missed the measured one by 4 percentage points in the median, but by 19 to 28 in copper, TiN and AuAl₂, and in an earlier test by 38 in VN."}, "notes": ["The spectrum is that of independent particles, without local fields or spin–orbit coupling. The free electrons' damping isn't calculated, but taken as 0.1 eV. The transitions between bands are smeared by 0.1 eV, and their lifetimes, which would smooth peaks and dips, are left out.", "A reflectance is a flat surface's at normal incidence, and the colour is that of its mirror reflection in daylight. They and ε are means over polarisations. The film is free-standing and has that mean ε, and the sunlight is AM1.5G. The sphere is far smaller than the wavelength, and a value for a range is a mean over photon energy. The dip is the lowest clear local minimum from 390 to 750 nm, and its place is only rough.", "The lowest plasmon is taken as the first energy at which ε₁ rises through zero with an ε₂ under 2, or under 5 if that zero is sharp. The strongest peak of energy loss can lie far higher. Over 8 eV ε₁ often grazes zero, so the plasmon can be many eV wide, and another zero could have counted. Its energy hasn't been tested against measurement."], "values": {"unscreened_plasma_energy_of_free_electrons_eV": 4.06, "least_unscreened_plasma_energy_over_polarisations_eV": 2.49, "polarisation_of_plasmon_and_onset": "along a", "lowest_plasmon_eV": 13.19, "interband_onset_eV": null, "reflectance_percent": {"450 nm": 38, "550 nm": 51, "633 nm": 54, "650 nm": 55}, "permittivity_at_633_nm": {"ε1": -3.3, "ε2": 17}, "dip_in_reflectance": {"wavelength_nm": 420, "reflectance_percent": 33}, "interband_ε2": {"0.5 eV": 54, "0.75 eV": 41, "1 eV": 36, "1.25 eV": 32, "1.5 eV": 31, "2 eV": 16, "3 eV": 8.2, "5 eV": 14}, "plasmonic_quality_−ε1/ε2_at_633_nm": 0.2, "colour_CIELAB": {"L*": 77, "a*": -2, "b*": 14, "C*": 14}, "sunlight_absorbed_by_an_opaque_piece_percent": 42, "daylight_through_a_10_nm_film_percent": 31, "width_of_hyperbolic_range_eV": 0.0, "absorption_of_a_small_sphere_in_water_um2_per_um3": {"400 to 700 nm": 20, "700 to 1350 nm": 4.8}, "mean_interband_ε2_from_800_to_2500_nm": 38}, "structure": {"cell": {"a": 3.526, "b": 19.331, "c": 4.317}, "sites": [["Sc", "4c", 0, 0.0582, 0.25], ["Zr", "4c", 0, 0.8077, 0.25], ["Pt", "4c", 0, 0.4401, 0.25], ["Pt", "4c", 0, 0.6676, 0.25]], "relaxed_in": "r²SCAN", "starting_structure": "a calculated one from the Alexandria database"}, "ground_state": {"method": "r²SCAN", "program": "dft", "energy_above_hull_meV_per_atom": 30, "magnetic_order": "none"}, "notes_on_the_results": {"notes": ["The free electrons' plasma energy is 4.06 eV (5.7 along a, 2.5 along b and 3.2 along c). The plasmon is given for light polarised along a, where the crystal conducts best. That polarisation's ε₁ first rises through zero at 2.25 eV, but with an ε₂ of 9.9 that is too damped to count as a plasmon. The lowest zero that is sharp, or has little loss, is the plasmon at 13.19 eV.", "Up to 8 eV, the mean ε₂ of the transitions between bands has a local peak of 15 at 4.9 eV. For light polarised along a, the ε₂ of the transitions between bands is already over 1 at 0.3 eV, the lowest energy that is looked at, so no onset is given. A clear window, in which it stays under 1 just above the plasmon, is looked for only where the plasmon lies under 5 eV.", "At 633 nm, by axis, ε is −1.7 + 10i along a, −6.0 + 21i along b and −2.4 + 20i along c. Depending on the polarisation, it reflects 46% along a, 60% along b and 56% along c, a contrast of 14 points.", "Between 0.5 and 5 eV, a small sphere of it in water absorbs with its most prominent peak at 2.76 eV, where its cross-section for each volume is 28 μm² per μm³ and ε is −0.85 + 8.0i for the polarisation that absorbs most. By 5 eV that cross-section has risen further, to 36. The sphere's plasmon needs ε₁ near −3.5 and a small ε₂.", "From 0.3 eV, the lowest energy that is looked at, to 1.48 eV, ε₁ is negative for one polarisation and positive for another, and that is the widest of several such stretches. But to count as hyperbolic it has to be larger in size than ε₂ in both, and no such range is 0.05 eV wide. Within that stretch it comes nearest at 0.88 eV, where ε is −32 + 36i along a, 0.02 + 49i along b and 20 + 37i along c."]}, "run_times": {"this_property": ["r²SCAN single point with independent-particle optics (8 atoms, 432 k-points, 147 bands, k·p interpolation between the k-points): 93 s on 4 vCPUs (AMD EPYC)."]}}